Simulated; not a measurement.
{"formula": "YScNi2Sb2", "space_group": "Pm", "property": "effective masses", "method": {"name": "r²SCAN without spin–orbit coupling or phonons, as the bare bands' conductivity masses, averaged over each edge's carriers at 300 K", "program": "The DFT code and BoltzTraP2 26.3.1", "known_error": "We have no test on the edges of a gap that may lie between d levels, whose masses depend strongly on the functional."}, "notes": ["A carrier's mass is the harmonic mean over directions.", "The distance to the next band is the least at one k-point, among the states within 0.1 eV of the edge.", "Spin–orbit coupling on its heavy atoms can change the masses markedly.", "Coordinates of k are in the reciprocal axes of the conventional cell."], "caution": "Some of these results are doubtful; see the notes after them.", "structure": {"cell": {"a": 8.79, "b": 4.386, "c": 13.163, "beta": 109.38}, "sites": [["Y", "1a", 0, 0, 0], ["Y", "1a", 0.2495, 0, 0.5001], ["Y", "1a", 0.5016, 0, 0.002], ["Y", "1b", 0.125, 0.5, 0.7493], ["Sc", "1a", 0.7471, 0, 0.4981], ["Sc", "1b", 0.376, 0.5, 0.2518], ["Sc", "1b", 0.6249, 0.5, 0.7484], ["Sc", "1b", 0.8739, 0.5, 0.2503], ["Ni", "1a", 0.1882, 0, 0.8755], ["Ni", "1a", 0.4413, 0, 0.3727], ["Ni", "1a", 0.6859, 0, 0.8692], ["Ni", "1a", 0.9296, 0, 0.3724], ["Ni", "1b", 0.0656, 0.5, 0.1328], ["Ni", "1b", 0.3236, 0.5, 0.628], ["Ni", "1b", 0.567, 0.5, 0.1334], ["Ni", "1b", 0.8043, 0.5, 0.6202], ["Sb", "1a", 0.125, 0, 0.2515], ["Sb", "1a", 0.382, 0, 0.7503], ["Sb", "1a", 0.6264, 0, 0.2535], ["Sb", "1a", 0.8661, 0, 0.7445], ["Sb", "1b", 0.2527, 0.5, 0.0053], ["Sb", "1b", 0.5043, 0.5, 0.498], ["Sb", "1b", 0.7506, 0.5, 0.0002], ["Sb", "1b", 0.9899, 0.5, 0.4959]], "relaxed_in": "r²SCAN", "starting_structure": "a calculated one from the Open Quantum Materials Database"}, "values": {"electron_mass_mₑ": 0.72, "electron_masses_by_direction_mₑ": {"along b": 0.68, "at 2° from a": 0.71, "at 2° from the normal to the ab plane": 0.76}, "electron_density_of_states_mass_mₑ": 2.7, "effective_density_of_conduction_states_at_300_K_per_cm3": 1.1e+20, "conduction_bottom_at": "Γ", "distance_to_the_next_conduction_band_eV": 0.0, "hole_mass_mₑ": 0.38, "hole_masses_by_direction_mₑ": {"at 13° from [10−1]": 0.37, "across that direction": 0.38}, "hole_density_of_states_mass_mₑ": 1.1, "effective_density_of_valence_states_at_300_K_per_cm3": 2.9e+19, "valence_top_at": "Γ", "distance_to_the_next_valence_band_eV": 0.0}, "ground_state": {"method": "r²SCAN", "program": "dft", "energy_above_hull_meV_per_atom": 14, "magnetic_order": "none"}, "notes_on_the_results": {"notes": ["Three bands meet at the valence top, to within 5 meV.", "With spin–orbit coupling the conduction bottom is at the zone-boundary point k = (0, 0.5, 0.5), so the electrons' masses may differ from these.", "The remaining notes are on the crystal's structure and ground state.", "The ground state's band edges weren't searched for again with spin–orbit coupling, so its gap with that may be too wide.", "Without spin–orbit coupling, a narrow gap in r²SCAN of a compound of Sb, Te, Hg or Tl can be too wide as well as too narrow."]}, "run_times": {"this_property": ["r²SCAN single point with band energies, 7 runs (24 atoms, 48 k-points): from 22 s (bands at 1 k-point) to 3.1 min (bands at 320 k-points) on 16 vCPUs (AMD EPYC), summing to 15 min.", "BoltzTraP2, band interpolation and Boltzmann transport (24 atoms, 6 bands, 805 irreducible k-points): 20 s on 4 vCPUs (AMD EPYC).", "Together these used 4.0 vCPU-hours."]}}